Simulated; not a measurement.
{"formula": "Ba4Ir2Ga3", "space_group": "C2/m", "property": "electric field gradients and quadrupole couplings", "method": {"name": "r²SCAN", "program": "dft", "known_error": "These runs use the DFT code's usual PAW data, as the ground state did."}, "notes": ["The gradients are for atoms at rest. Vzz is the tensor's principal value of largest size. A coupling is the size of eQVzz/h, for the isotope's tabulated quadrupole moment Q (Stone, IAEA, INDC(NDS)-0833, 2021). A site's number counts its element's sites in the structure's order.", "Spin–orbit coupling is left out, which can move the gradients at and beside Ir. In our tests it moved some heavy elements' by next to nothing, and Bi's in Bi₂Se₃ by over half.", "The gradients are those of the magnetic state, whose order, uneven filling of the orbitals or slight distortion can give a site a gradient or an asymmetry that the structure's symmetry forbids. Where it makes a site's atoms differ, the largest is given. An NQR line leaves out the hyperfine field of that order, which would split it."], "caution": "Some of these results are doubtful; see the notes after them.", "structure": {"cell": {"a": 17.213, "b": 4.103, "c": 8.025, "beta": 110.91}, "sites": [["Ba", "4i", 0.2252, 0, 0.1832], ["Ba", "4i", 0.4208, 0, 0.5927], ["Ir", "4i", 0.4256, 0, 0.0611], ["Ga", "2a", 0, 0, 0], ["Ga", "4i", 0.0956, 0, 0.7713]], "relaxed_in": "r²SCAN", "starting_structure": "a calculated one from the Alexandria database"}, "values": {"sites": {"Ba1": {"Vzz_1e21_V_per_m2": -9.64, "asymmetry": 0.48, "isotope": "137Ba", "quadrupole_coupling_size_MHz": 55.0, "highest_NQR_line_MHz": 28.5}, "Ba2": {"Vzz_1e21_V_per_m2": -9.6, "asymmetry": 0.85, "isotope": "137Ba", "quadrupole_coupling_size_MHz": 54.8, "highest_NQR_line_MHz": 30.5}, "Ir": {"Vzz_1e21_V_per_m2": 26.5, "asymmetry": 0.51, "Vzz_axis": "at 75° to its shortest bond (to Ga)", "isotope": "191Ir", "quadrupole_coupling_size_MHz": 522, "highest_NQR_line_MHz": 272}, "Ga1": {"Vzz_1e21_V_per_m2": 12.1, "asymmetry": 0.55, "isotope": "69Ga", "quadrupole_coupling_size_MHz": 50.1, "highest_NQR_line_MHz": 26.3}, "Ga2": {"Vzz_1e21_V_per_m2": 7.98, "asymmetry": 0.71, "isotope": "69Ga", "quadrupole_coupling_size_MHz": 33.0, "highest_NQR_line_MHz": 17.8}}}, "ground_state": {"method": "r²SCAN", "program": "dft", "energy_above_hull_meV_per_atom": 55, "magnetic_order": "ferromagnetic", "kind_of_order_is_decided_in_this_method": false}, "notes_on_the_results": {"notes": ["The gradient at Ir is less sure than the known error says.", "At Ba1, Ba2, Ga1 and Ga2, a coarser mesh of k-points may change the gradient by up to a quarter, or by 0.04 × 10²¹ V/m² where it is small.", "Where the asymmetry is near 1, Vzz's sign and axis say little.", "The remaining notes are on the crystal's structure and ground state.", "The magnetic order is undecided, since no order with opposed spins was tried. DFT often gives a metal weak moments that the real one lacks, so this one's may not be real."]}, "run_times": {"this_property": ["r²SCAN single point with electric field gradients (9 atoms, 1,440 k-points, spin-polarised): 7.6 min on 16 vCPUs (Intel Xeon).", "r²SCAN single point with electric field gradients on a coarser k-mesh as a check (9 atoms, 768 k-points, spin-polarised): 1.8 min on 16 vCPUs (Intel Xeon).", "Together these used 2.5 vCPU-hours."]}}